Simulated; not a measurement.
{"formula": "C4H12CuN10O2", "space_group": "P2_1/c", "property": "Bader charges", "method": {"name": "r²SCAN+rVV10, with Bader's analysis of the density", "program": "our DFT code", "known_error": "In our tests on over 100 crystals, our DFT code's and VASP's mean charges of an element differed by 0.01 e in the median, and by about 0.3 e at most, in perchlorates, where our DFT code's match a calculation with all the electrons."}, "notes": ["Sites are numbered by element in the order of the structure's list, and are given only where an element's atoms differ by 0.05 e or more.", "A Bader charge is not an oxidation state: in a salt it's usually smaller, and in an alloy it also counts how the atoms share the space.", "Our own script averages the atoms' charges, and gives any maximum of the density on a bond between two like atoms of a non-metal or metalloid to those atoms.", "The remaining notes are on the crystal's structure and ground state.", "Without a U, the gap in r²SCAN+rVV10 of a compound with moments on an open d shell can be several times too narrow.", "r²SCAN+rVV10 can choose the wrong magnetic order, or give one to a crystal that really has none."], "caution": "The crystal's structure or ground state is in some doubt; see the notes after the results.", "values": {"mean_charges_e": {"Cu": 1.14, "C": 0.71, "O": -1.26, "N": -0.6, "H": 0.38}, "charges_of_unlike_sites_e": {"C1": 1.06, "C2": 0.36, "N1": -0.77, "N2": -0.79, "N3": -0.16, "N4": -1.13, "N5": -0.17, "H1": 0.08, "H2": 0.07, "H3": 0.45, "H4": 0.45, "H5": 0.61, "H6": 0.62}, "mean_basin_volumes_Å3": {"Cu": 9.7, "C": 7.4, "O": 19.1, "N": 12.6, "H": 3.8}}, "structure": {"cell": {"a": 6.795, "b": 8.751, "c": 8.979, "beta": 108.06}, "sites": [["Cu", "2a", 0, 0, 0], ["C", "4e", 0.017, 0.2105, 0.7682], ["C", "4e", 0.2219, 0.2329, 0.888], ["O", "4e", 0.3923, 0.5483, 0.2234], ["N", "4e", 0.0608, 0.7288, 0.3731], ["N", "4e", 0.1173, 0.6122, 0.7032], ["N", "4e", 0.2498, 0.7087, 0.9318], ["N", "4e", 0.2671, 0.0902, 0.9798], ["N", "4e", 0.2833, 0.6133, 0.8304], ["H", "4e", 0.2151, 0.1727, 0.466], ["H", "4e", 0.3407, 0.2597, 0.8333], ["H", "4e", 0.3165, 0.012, 0.9146], ["H", "4e", 0.383, 0.1056, 0.0833], ["H", "4e", 0.3374, 0.6205, 0.1376], ["H", "4e", 0.4917, 0.0133, 0.6893]], "relaxed_in": "r²SCAN+rVV10", "starting_structure": "a measured one from the Crystallography Open Database"}, "ground_state": {"method": "r²SCAN+rVV10", "program": "our DFT code", "energy_above_hull_meV_per_atom": 204, "magnetic_order": "ferromagnetic", "kind_of_order_is_decided_in_this_method": false}, "notes_on_the_results": {"notes": ["The remaining notes are on the crystal's structure and ground state.", "Its volume ends 6% smaller than in the measured structure from which it began. The calculation leaves out thermal and zero-point expansion.", "The magnetic order is undecided, since the lowest states are too close to rank with confidence."]}, "run_times": {"this_property": ["Our DFT code, r²SCAN+rVV10 single point with Bader charges (58 atoms, 72 k-points, spin-polarised): 67 s on 16 vCPUs (AMD EPYC)."]}}